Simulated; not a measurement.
{"formula": "Ti2AlN", "space_group": "P6_3/mmc", "property": "dilute substitutional solute", "of": {"solute": "Mn"}, "method": {"name": "r²SCAN supercell, relaxed in a fixed cell and corrected for its strain", "program": "dft", "known_error": "In pure non-magnetic metals, plain r²SCAN missed 22 measured heats of solution by 0.13 eV on average and up to 0.5, 32 changes of volume by 0.6 Å³ and up to 3.8, with transition metals' the worst, and 18 bindings with a vacancy by 0.07 eV and up to 0.2, and all three heats at saturation were 0.3 to 0.7 eV too high; no compound was checked."}, "notes": ["One atom of Mn took the place of one of Al or Ti or N in a supercell of 96 atoms that repeats every 10.3 Å, and the atoms were relaxed in the fixed cell. Each of three unlike sites was calculated.", "No site between the atoms was calculated. Each relaxation kept its starting symmetry, so a lower form with less would have been missed. Zero-point motion and the entropy of vibrations are left out."], "values": {"replaces": "Al", "heat_of_solution_from_its_element_eV": 0.22, "chemical_potential_of_the_replaced_atom_for_that_heat_from_its_element_eV": -0.78, "heat_of_solution_at_saturation_eV": 0.25, "change_of_volume_Å3_per_solute_atom": 0.6, "solute_moment_μB": 3.8}, "structure": {"cell": {"a": 2.976, "c": 13.622}, "sites": [["Ti", "4f", "1/3", "2/3", 0.5856], ["Al", "2c", "1/3", "2/3", 0.25], ["N", "2a", 0, 0, 0]], "relaxed_in": "r²SCAN", "starting_structure": "a calculated one from the Materials Project"}, "ground_state": {"method": "r²SCAN", "program": "dft", "energy_above_hull_meV_per_atom": 0, "magnetic_order": "none"}, "notes_on_the_results": {"notes": ["Its heat of solution on Al is 0.22 eV, counted from antiferromagnetic δ-Mn (space group Im-3m, lower in r²SCAN than its usual form). That is for the growth of the host that favours the solute most, with a chemical potential, counted from the element at 0 K, of −0.78 eV for Al, in equilibrium with solid Ti₂N from the Materials Project. It would be 0.95 eV on Ti and 4.55 eV on N, in the growth that favours each. So those differences aren't site preferences. In a growth in which the host is poorest in Al, the Mn prefers the site of Al to that of Ti by 1.22 eV. In a growth in which the host is poorest in Ti, the Mn prefers the site of Al to that of Ti by 0.24 eV. In a growth in which the host is poorest in N, the Mn prefers the site of Al to that of Ti by 1.15 eV. At saturation the heat on Al is 0.25 eV, with chemical potentials, counted from the elements at 0 K, of −0.02 eV for Mn and −0.78 eV for Al, in equilibrium with solid Ti₆N₅ from Alexandria, solid Ti₂N from the Materials Project and solid Mn₂TiAl from the Materials Project. That heat depends on how stable solid Ti₆N₅ really is, for which only a predicted structure was used. The higher that is, the less dissolves.", "Relaxing moves the nearest atoms: 6 Ti by 0.01 Å outwards on average; 6 Al by 0.05 Å inwards on average. By the cell's stress and the host's bulk modulus, each atom of Mn would swell the crystal by 0.6 Å³, or 5% of a mean atom's volume. The Mn has a moment of 3.82 μB. A real solute's may fluctuate or be screened, which this calculation can't show, and its size and heat depend on it. The cell has a net moment of 2.88 μB, along the solute's."]}, "run_times": {"this_property": ["Choice of a supercell: 2 s on 16 vCPUs (Intel Xeon).", "r²SCAN single point, 3 runs (8 atoms, 2,160 k-points): 15 to 16 s each on 4 vCPUs, summing to 46 s.", "r²SCAN single point, 6 runs (96 atoms): from 80 s (18 k-points, spin-polarised) to 7.5 min (180 k-points, spin-polarised) on 16 vCPUs (AMD EPYC), summing to 21 min.", "r²SCAN relaxation in a fixed cell, 10 runs (96 atoms, 18 k-points): from 48 s (4 steps) to 2.5 min (spin-polarised, 5 steps) on 16 vCPUs (AMD EPYC), summing to 16 min.", "Together these used 9.8 vCPU-hours.", "Its runs, timed or not, include those on the perfect crystal, but not any shared ones behind its elements' energies and its competing phases."]}}